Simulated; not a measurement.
{"formula": "C10H10K2O8S2", "space_group": "P2_1/c", "property": "orbital make-up of the electronic states", "method": {"name": "r²SCAN+rVV10, with Löwdin's projections of the states", "program": "our DFT code", "known_error": "In our tests on 61 crystals, our DFT code and VASP agreed within 0.05 eV on a centre and 1 point on a share nine times in ten, but another choice of orbitals often changes a share by 10 to 60% of itself, and typically moves a centre by 0.1 eV, or by 0.3 for an early metal's d and 0.7 for a metal's p."}, "notes": ["Our DFT code projects the states on free atoms' orbitals, made orthogonal by Löwdin's method, and our own script averages over energy, so counts and shares are approximate.", "A shell's centre is the mean energy of the middle 80% of its filled states, over all its element's atoms, and its marks are the means around their 10% and 90% points. Its count includes its share of the bonds, so a formally empty shell has one too.", "Energies are from the valence-band top, and states are counted down to −12 eV, or −17 for K 3p. A shell may have gaps between its marks, so its centre is a mean and needn't be a level. Weight in a distant band can pull a mark far out, and the centre too.", "The shares of the highest filled and the lowest empty state are means over any states that are degenerate with them. Those within 0.3 eV can differ, since a flatter band nearby can outweigh that state.", "The rest of the states lies in shells that aren't named, such as most elements' outer s, or in no orbital, as between the atoms. Most metals' empty p shells aren't projected on, so their neighbours' counts and shares take in part of that weight.", "The remaining notes are on the crystal's structure and ground state.", "The gap in r²SCAN+rVV10 is typically 20 to 30% too narrow, by our tests."], "caution": "Some of these results are doubtful; see the notes after them.", "structure": {"cell": {"a": 11.03, "b": 8.271, "c": 7.927, "beta": 103.79}, "sites": [["K", "4e", 0.0268, 0.2282, 0.1976], ["H", "4e", 0.1524, 0.5507, 0.5618], ["H", "4e", 0.182, 0.0309, 0.9002], ["H", "4e", 0.2992, 0.2103, 0.4704], ["H", "4e", 0.3517, 0.6492, 0.6287], ["H", "4e", 0.4314, 0.0847, 0.8847], ["C", "4e", 0.3624, 0.6058, 0.05], ["C", "4e", 0.393, 0.179, 0.4636], ["C", "4e", 0.4091, 0.7588, 0.0894], ["C", "4e", 0.4371, 0.0195, 0.5031], ["C", "4e", 0.4679, 0.205, 0.918], ["O", "4e", 0.1336, 0.0436, 0.9874], ["O", "4e", 0.1369, 0.5122, 0.8925], ["O", "4e", 0.1572, 0.7173, 0.1165], ["O", "4e", 0.2158, 0.0613, 0.6951], ["S", "4e", 0.2069, 0.5659, 0.0639]], "relaxed_in": "r²SCAN+rVV10", "starting_structure": "a measured one from the Crystallography Open Database"}, "values": {"filled_shells": {"K 3p": {"electrons_per_atom": 6.0, "centre_eV": -11.7, "lower_mark_eV": -11.9, "upper_mark_eV": -11.4}, "H 1s": {"electrons_per_atom": 0.6, "centre_eV": -6.13, "lower_mark_eV": -9.6, "upper_mark_eV": -3.3}, "C 2p": {"electrons_per_atom": 2.9, "centre_eV": -4.65, "lower_mark_eV": -9.6, "upper_mark_eV": -0.9}, "O 2p": {"electrons_per_atom": 4.9, "centre_eV": -3.54, "lower_mark_eV": -7.4, "upper_mark_eV": -1.4}, "S 3p": {"electrons_per_atom": 1.5, "centre_eV": -7.0, "lower_mark_eV": -10.6, "upper_mark_eV": -4.8}}, "shares_within_0.3_eV_of_the_valence_band_top_percent": {"C 2p": 90, "O 2p": 9, "the rest": 1}, "shares_within_0.3_eV_of_the_conduction_band_bottom_percent": {"C 2p": 91, "O 2p": 3, "S 3p": 1, "the rest": 4}, "shares_of_the_highest_filled_state_percent": {"C 2p": 90, "O 2p": 9, "the rest": 1}, "shares_of_the_lowest_empty_state_percent": {"C 2p": 91, "O 2p": 3, "S 3p": 1, "the rest": 4}}, "ground_state": {"method": "r²SCAN+rVV10", "program": "our DFT code", "energy_above_hull_meV_per_atom": 150, "magnetic_order": "none"}, "notes_on_the_results": {"notes": ["What a shell has below the lowest energy that is counted, as in the 2s bands of N, O and F, is left out, so its count can be short. That limit may run through a band here, so the marks and centres of S 3p may depend on it.", "The highest energy at which K 3p holds most of the states is −11.54 eV, and the next band begins 0.15 eV above that."]}, "run_times": {"this_property": ["Our DFT code, r²SCAN+rVV10 single point with density of states (64 atoms, 36 k-points, 336-point k-mesh for the density of states): 2.2 min on 16 vCPUs (AMD EPYC)."]}}